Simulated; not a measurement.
{"formula": "BaTm2CuO5", "space_group": "Pnma", "property": "the electronic and static permittivities, Born charges and optical vibrations at Γ", "method": {"name": "the dielectric response, starting from the crystal as relaxed in revPBE", "program": "Our DFT code and perhaps", "run_in": "revPBE", "as_run": ["Our DFT code calculated the response to a field by perturbation theory in revPBE, for the relaxed crystal, in its magnetic order and averaged over that order's domains."], "by_quantity": ["birefringence: revPBE, of the electrons alone, at long wavelengths; in size", "refractive index: revPBE, of the electrons alone, at long wavelengths"], "in_general": "Perturbation theory gives the electronic permittivity and, except in most magnets, the Born charges. Where it can't take the ground state's functional, another stands in. Harmonic vibrations give the ions' part. Against measurements, r²SCAN's electronic permittivity was typically 5% off (HSE06's 2%), at worst 31% high or 66% low, and the top frequency 3%. Across 120 crystals, r²SCAN's static permittivity was typically 4% off below 20, and 21% above. Our DFT code gives the electrons' response and force constants. A repeat uses VASP. Our own scripts take slopes where runs give only forces or Berry phases, impose symmetry and sum rules, find the modes, and apply Gonze and Lee's formulas.", "caveats": ["In our tests r²SCAN's ε∞ was 7% above measurement in GaAs, but 29% in Cu₂O, whose band edge has d states.", "Our PAW files hold the 4f electrons of Tm in the core, as those of a trivalent ion, so its 4f moments and levels are left out unless a method treats that shell by name."]}, "caution": "Some of these results are doubtful; see the notes after them.", "structure": {"cell": {"a": 12.184, "b": 5.678, "c": 7.22}, "sites": [["Ba", "4c", 0.0957, 0.25, 0.0677], ["Tm", "4c", 0.2138, 0.25, 0.6126], ["Tm", "4c", 0.4265, 0.25, 0.8969], ["Cu", "4c", 0.3388, 0.25, 0.2797], ["O", "4c", 0.4004, 0.25, 0.5884], ["O", "8d", 0.069, 0.5034, 0.6572], ["O", "8d", 0.2284, 0.0022, 0.3573]], "relaxed_in": "revPBE", "starting_structure": "a calculated one from the Materials Project"}, "values": {"electronic_permittivity": 6.2, "static_permittivity": null, "refractive_index": 2.49, "birefringence": 0.51, "lowest_optical_vibration_at_Γ_in_cm⁻¹": null, "highest_vibration_at_Γ_without_the_longitudinal_shift_in_cm⁻¹": null, "highest_vibration_at_Γ_with_the_longitudinal_shift_in_cm⁻¹": null}, "notes_on_the_results": {"notes": ["Our DFT code calculated the response to a field by perturbation theory in revPBE, for the relaxed crystal, in its magnetic order and averaged over that order's domains.", "Electronic permittivity ε∞, with the ions held: 6.58 along a, 7.26 along b and 4.77 along c, with a mean of 6.20. Well below the gap and above the vibrations, the mean gives a refractive index of 2.490, and the birefringence is 0.510. In revPBE, whose gaps are usually too narrow, the least direct gap is only 0.87 eV, so the index and the figures that follow from it may be too large. In our tests r²SCAN's ε∞ was 7% above measurement in GaAs, but 29% in Cu₂O, whose band edge has d states.", "Born charges in e, as means over directions, with their range over an element's sites: Ba +2.83, Tm +3.61 to +4.15, Cu +1.50, O −2.62 to −2.36.", "The run for the vibrations at Γ was stopped at our time limit, so neither they nor the static permittivity are given."], "on_the_method": {"caveats": ["In revPBE, whose gaps are usually too narrow, the least direct gap is only 0.87 eV, so the index and the figures that follow from it may be too large."]}}, "run_times": {"this_calculation": ["Our DFT code, revPBE DFPT Γ-point phonons, permittivity and Born charges with their ground state, unfinished (72 atoms, 32 k-points, spin-polarised): 15 h on 32 vCPUs (Intel Xeon).", "Our DFT code, revPBE DFPT permittivity and Born charges with their ground state (72 atoms, 32 k-points, 144-point k-mesh for the field's response in a reduced basis, spin-polarised): 40 min on 32 vCPUs (AMD EPYC).", "Together these used 501 vCPU-hours."]}}